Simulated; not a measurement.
{"formula": "HfRuGa2", "space_group": "P2_1/m", "property": "relaxed structure and formation energy", "method": {"name": "r²SCAN", "program": "dft", "known_error": "On alloys and other crystals with few anions or none in our tests, it missed measured formation enthalpies by 0.05 eV per atom and volumes by 1.5% on average. Its competing phases and elements may have used any of our builds. Put on one zero, their energies agreed within 0.13 meV per atom in nine of ten, but about one magnetic run in fifty ended in another state."}, "notes": ["A learned potential took the relaxation's first steps, and DFT finished it. No distortion of lower symmetry was looked for, except any that an order of spins or orbitals brings, so the crystal may be unstable against one.", "The values with spin–orbit coupling rest on a further run, with no atom moved. All the others leave it out.", "The hull is built from a list of measured and predicted phases of these elements, in the same method. Most of those were relaxed by a learned potential and then loosely by DFT, which in a few left the potential's cell as it was.", "In our tests the cohesive energies of 22 transition metals missed by 0.4 eV per atom on average, and a compound carries its elements' errors in proportion.", "The states at the Fermi level are averaged over about 0.1 eV.", "The formation energy is relative to hcp Hf, hcp Ru and α-Ga.", "Our list of phases has no other structure of this formula, so none was compared."], "values": {"formation_energy_eV_per_atom": -0.506, "energy_above_hull_meV_per_atom": 82, "cohesive_energy_eV_per_atom": 5.09, "band_gap_eV": 0.0, "states_at_fermi_level_per_eV_per_atom": 0.48, "unenhanced_sommerfeld_coefficient_mJ_per_K2_per_mol_of_atoms": 1.12, "density_g_per_cm3": 10.73, "volume_Å3_per_atom": 16.21, "magnetic_order": "none", "formation_energy_with_spin_orbit_eV_per_atom": -0.505, "band_gap_with_spin_orbit_eV": 0.0, "states_at_fermi_level_with_spin_orbit_per_eV_per_atom": 0.48, "dimensions_of_bonding": 3, "is_polar": false, "nearest_neighbours_Å": {"Ga–Ga": 2.48, "Ru–Ga": 2.54, "Hf–Ru": 2.71}, "neighbours": {"Hf": "5 Ru (2 at 2.71 to 2.77 and 3 at 3.26 to 3.47 Å), 10 Ga at 2.82 to 3.27 Å and 2 Hf at 3.40 Å", "Ru": "6 Ga (2 at 2.54, 2 at 2.57 and 2 at 2.60 Å) and 5 Hf (2 at 2.71 to 2.77 and 3 at 3.26 to 3.47 Å)", "Ga": "3 Ga (1 at 2.48, 1 at 2.63 and 1 at 2.92 Å), 3 Ru (1 at 2.54, 1 at 2.57 and 1 at 2.60 Å) and 5 Hf at 2.82 to 3.27 Å"}, "shortest_distances_of_other_pairs_Å": {"Ru–Ru": 3.58}, "lowest_mixture_of_other_formulas": [{"formula": "HfRuGa", "space_group": "P-62m", "share_of_atoms": 0.536, "formation_energy_eV_per_atom": -0.698, "structure_is_by_analogy": true}, {"formula": "RuGa3", "space_group": "P4_2/mnm", "share_of_atoms": 0.286, "formation_energy_eV_per_atom": -0.398, "structure_is_from": "the Materials Project"}, {"formula": "Hf2Ga3", "space_group": "Fdd2", "share_of_atoms": 0.179, "formation_energy_eV_per_atom": -0.561, "structure_is_from": "the Materials Project"}], "energy_above_that_mixture_meV_per_atom": 82}, "structure": {"cell": {"a": 4.334, "b": 6.077, "c": 5.223, "beta": 109.49}, "sites": [["Hf", "2e", 0.0618, 0.25, 0.1556], ["Ru", "2e", 0.859, 0.25, 0.6051], ["Ga", "4f", 0.4097, 0.0459, 0.7398]], "relaxed_in": "r²SCAN", "before_relaxation": {"source": "a calculated one from the Alexandria database", "space_group": "P2_1/m", "cell": {"a": 4.387, "b": 6.102, "c": 5.251, "beta": 109.36}, "sites": [["Hf", "2e", 0.061, 0.25, 0.1553], ["Ru", "2e", 0.8614, 0.25, 0.6086], ["Ga", "4f", 0.4099, 0.0448, 0.7397]]}}, "notes_on_the_results": {"notes": ["No lower state came from starting with parallel or opposed spins."]}, "run_times": {"relaxation_and_ground_state": ["The learned potential PET-MAD, first guess at the structure, which DFT may not use (8 atoms): 10 s on 4 vCPUs (AMD EPYC).", "r²SCAN single point, 8 runs (8 atoms): from 14 s (252 k-points, light settings) to 62 s (252 k-points, spin-polarised, light settings) on 4 vCPUs, summing to 3.8 min.", "r²SCAN single point, 5 runs: from 10 s to 17 s (both of those: 16 atoms, 126 k-points, spin-polarised, light settings) on 16 vCPUs (AMD EPYC), summing to 67 s.", "r²SCAN relaxation (8 atoms, 280 k-points, 8 steps): 16 s on 16 vCPUs (AMD EPYC).", "r²SCAN single point with band energies (8 atoms, 350 k-points, bands at 491 k-points): 17 s on 16 vCPUs (AMD EPYC).", "r²SCAN single point with density of states (8 atoms, 144 k-points, 1,152-point k-mesh for the density of states): 11 s on 16 vCPUs (AMD EPYC).", "r²SCAN+SOC single point with density of states (8 atoms, 144 k-points, 1,152-point k-mesh for the density of states): 47 s on 16 vCPUs (AMD EPYC).", "Together these used 58 vCPU-minutes."]}}